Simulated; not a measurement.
{"formula": "BaPbGa4O8", "space_group": "Imm2", "property": "band gap", "method": {"name": "HSE06, without phonons or spin–orbit coupling, but for the values that name the coupling", "program": "dft", "known_error": "In our tests on 56 compounds of Tl, Pb or Bi, HSE06 without spin–orbit coupling missed the measured gap by 0.5 eV on average, and was usually too wide."}, "notes": ["HSE06's band edges were sought on its k-mesh, at points where the ground state's bands lie at or near their edges, and where its own levels pointed to a narrower gap. So a place that symmetry doesn't fix is usually taken from those bands, and is only rough.", "The change that spin–orbit coupling makes to the gap is from HSE06 made self-consistent with it.", "In our tests on 16 gaps under 4 eV, HSE06 with the coupling was 0.2 eV narrower than measured on average, and it can be 1 eV narrower in an ionic crystal.", "Coordinates of k are in the reciprocal axes of the conventional cell."], "structure": {"cell": {"a": 8.497, "b": 9.425, "c": 5.189}, "sites": [["Ba", "2a", 0, 0, 0], ["Pb", "2b", 0, 0.5, 0.4359], ["Ga", "8e", 0.2069, 0.3359, 0.9584], ["O", "4c", 0.1969, 0, 0.5716], ["O", "4d", 0, 0.3347, 0.0667], ["O", "8e", 0.2217, 0.3296, 0.6047]], "relaxed_in": "r²SCAN", "starting_structure": "a calculated one, made by putting other elements into a structure from the Materials Project or the Crystallography Open Database and relaxing it with the learned potential PET-OMat"}, "values": {"band_gap_eV": 4.75, "gap_type": "indirect", "valence_top_at": "near k = (0.89, 0, 0)", "conduction_bottom_at": "near k = (0.33, 0, 0)", "least_direct_gap_eV": 4.94, "least_direct_gap_at": "zone-boundary point k = (0.5, 0.5, 0)", "band_gap_with_spin_orbit_eV": 4.58, "least_direct_gap_with_spin_orbit_eV": 4.68}, "ground_state": {"method": "r²SCAN", "program": "dft", "energy_above_hull_meV_per_atom": 20, "band_gap_eV": 3.9, "band_gap_with_spin_orbit_eV": 3.75, "magnetic_order": "none"}, "run_times": {"this_property": ["HSE06 single point with band energies, 2 runs (14 atoms): 10 s (24 k-points, bands at 4 k-points) and 16 s (32 k-points, bands at 3 k-points) on 16 vCPUs (AMD EPYC).", "HSE06+SOC single point with band energies (14 atoms, 24 k-points, bands at 4 k-points): 1.8 min on 16 vCPUs (AMD EPYC).", "Together these used 35 vCPU-minutes."]}}